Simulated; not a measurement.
{"formula": "CaBiVO5", "space_group": "P-1", "property": "relaxed structure and formation energy", "method": {"name": "r²SCAN", "program": "dft", "known_error": "On oxides and halides in our tests, it missed measured formation enthalpies by 0.07 eV per atom and volumes by 1% on average. Its competing phases and elements may have used any of our builds. Put on one zero, their energies agreed within 0.13 meV per atom in nine of ten, but about one magnetic run in fifty ended in another state."}, "notes": ["The values with spin–orbit coupling rest on a further run, with no atom moved. All the others leave it out. In our tests on four compounds of Pb, formation energies lay 0.12 eV per atom below measured enthalpies on average without the coupling, and 0.03 below with it.", "The hull is built from a list of measured and predicted phases of these elements, in the same method. Most of those were relaxed by a learned potential and then loosely by DFT, which in a few left the potential's cell as it was.", "In our tests the cohesive energies of 22 transition metals missed by 0.4 eV per atom on average, and a compound carries its elements' errors in proportion.", "Without spin–orbit coupling, which lowers free atoms of Tl, Pb, Bi and Po, the cohesive energy is too high.", "A label such as O1 counts that element's sites, in the structure's order.", "The formation energy is relative to fcc Ca, rhombohedral Bi, bcc V and O₂ molecules."], "structure": {"cell": {"a": 5.601, "b": 6.995, "c": 6.998, "alpha": 69.53, "beta": 66.89, "gamma": 84.25}, "sites": [["Ca", "2i", 0.115, 0.1258, 0.1862], ["Bi", "2i", 0.441, 0.2473, 0.4889], ["V", "2i", 0.2166, 0.6612, 0.123], ["O", "2i", 0.0422, 0.1852, 0.8036], ["O", "2i", 0.1641, 0.41, 0.2921], ["O", "2i", 0.2502, 0.68, 0.862], ["O", "2i", 0.2829, 0.0014, 0.4618], ["O", "2i", 0.479, 0.7626, 0.1175]], "relaxed_in": "r²SCAN", "before_relaxation": {"source": "a calculated one from the Open Quantum Materials Database", "space_group": "P-1", "cell": {"a": 5.532, "b": 6.931, "c": 6.948, "alpha": 69.4, "beta": 67.1, "gamma": 85.41}, "sites": [["Ca", "2i", 0.1174, 0.1271, 0.1824], ["Bi", "2i", 0.4516, 0.2503, 0.4919], ["V", "2i", 0.2029, 0.6556, 0.1337], ["O", "2i", 0.0562, 0.1819, 0.8081], ["O", "2i", 0.1405, 0.4013, 0.3137], ["O", "2i", 0.2431, 0.6653, 0.87], ["O", "2i", 0.2798, 0.0006, 0.4621], ["O", "2i", 0.4734, 0.7635, 0.128]]}}, "values": {"formation_energy_eV_per_atom": -2.513, "energy_above_hull_meV_per_atom": 10, "cohesive_energy_eV_per_atom": 5.42, "band_gap_eV": 3.14, "gap_is_direct": false, "least_direct_gap_eV": 3.19, "density_g_per_cm3": 5.35, "volume_Å3_per_atom": 14.75, "magnetic_order": "none", "formation_energy_with_spin_orbit_eV_per_atom": -2.456, "band_gap_with_spin_orbit_eV": 3.07, "least_direct_gap_with_spin_orbit_eV": 3.1, "dimensions_of_bonding": 3, "is_polar": false, "nearest_neighbours_Å": {"V–O": 1.68, "Bi–O": 2.11, "Ca–O": 2.33}, "neighbours": {"Ca": "7 O at 2.33 to 2.75 Å [1 more O at 3.14 Å]", "Bi": "6 O (5 at 2.11 to 2.41 and 1 at 2.94 Å)", "V": "4 O (1 at 1.68, 2 at 1.72 and 1 at 1.73 Å) [VO₄ tetrahedron, angles 103 to 114°]", "O1": "1 V at 1.73 Å, 1 Bi at 2.39 Å and 2 Ca at 2.40 and 2.75 Å", "O2 and O3": "1 V at 1.72 Å, 1 Bi at 2.29 to 2.41 Å and 1 Ca at 2.41 to 2.42 Å", "O4": "2 Bi at 2.11 and 2.24 Å and 2 Ca at 2.33 and 2.53 Å", "O5": "1 V at 1.68 Å, 1 Ca at 2.39 Å and 1 Bi at 2.94 Å"}, "shortest_distances_of_other_pairs_Å": {"Ca–V": 3.27, "Bi–Bi": 3.42, "Bi–V": 3.62, "Ca–Bi": 3.63, "Ca–Ca": 3.83, "V–V": 3.89}, "lowest_mixture_of_other_formulas": [{"formula": "Ca2BiVO6", "space_group": "Cmc2_1", "share_of_atoms": 0.417, "formation_energy_eV_per_atom": -2.703, "structure_is_from": "the Materials Project"}, {"formula": "Bi4V2O11", "space_group": "P2_1/c", "share_of_atoms": 0.354, "formation_energy_eV_per_atom": -1.881, "structure_is_from": "the Materials Project"}, {"formula": "Ca2V2O7", "space_group": "P-1", "share_of_atoms": 0.229, "formation_energy_eV_per_atom": -3.016, "structure_is_from": "the Materials Project"}], "energy_above_that_mixture_meV_per_atom": -29}, "measured": ["Measured on CaVBiO5 (Pbca): volume 14.78 Å³/atom (diffraction)."], "notes_on_the_results": {"notes": ["DFT reaches this structure both by itself and after a learned potential has taken the relaxation's first steps. No distortion of lower symmetry was looked for, except any that an order of spins or orbitals brings, so the crystal may be unstable against one.", "Through its 7 O, Ca shares edges with 2 Ca, 4 Bi and 1 V, and corners with 1 Bi and 3 V. Through its 6 O, Bi shares edges with 4 Ca and 1 Bi, and corners with 1 Ca and 4 V. Through its 4 O, V shares an edge with 1 Ca, and corners with 3 Ca and 4 Bi.", "The crystal lies 10 meV per atom above another structure of this formula, a measured one (COD 2002619) in space group Pbca. That structure has a formation energy of −2.522 eV per atom and 14.8 Å³ per atom, and is listed with 64 atoms in its primitive cell. On its own mesh of k-points, that structure's gap is 3.6 eV in r²SCAN.", "By learned potentials' estimate, a mixture with Bi₃VO₇ (from OQMD, space group P-1), which is large and not calculated here, lies about 3 meV per atom below the lowest calculated mixture of competing phases. The estimate rests on a structure that a learned potential relaxed, and DFT didn't.", "No moments survive from a start with parallel spins.", "The band gap is indirect, from a point near k = (0.38, −0.01, 0.14) to the zone-boundary point k = (0.5, −0.5, 0). The least direct gap lies at the zone-boundary point k = (0.5, 0, 0). Here k is in the reciprocal axes of the conventional cell.", "Without spin–orbit coupling, a wide gap in r²SCAN of an oxide of Bi is typically within about 10% of the measured edge of absorption."]}, "run_times": {"relaxation_and_ground_state": ["The learned potential PET-OMat, first guess at the structure, which DFT may not use (16 atoms): 13 s on 4 vCPUs (AMD EPYC).", "r²SCAN single point, 3 runs (16 atoms): from 8 s (48 k-points, spin-polarised) to 15 s (180 k-points) on 16 vCPUs (AMD EPYC), summing to 31 s.", "r²SCAN single point (16 atoms, 36 k-points): 12 s on 4 vCPUs (AMD EPYC).", "r²SCAN relaxation, 2 runs (16 atoms): 11 s (36 k-points, 6 steps) and 12 s (48 k-points, 7 steps) on 16 vCPUs (AMD EPYC).", "r²SCAN single point with band energies, 2 runs (16 atoms, 48 k-points): 8 s (bands at 53 k-points) and 13 s (bands at 156 k-points) on 16 vCPUs (AMD EPYC).", "r²SCAN+SOC single point with band energies (16 atoms, 36 k-points, bands at 15 k-points): 15 s on 16 vCPUs (AMD EPYC).", "Together these used 26 vCPU-minutes."]}}